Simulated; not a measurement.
{"formula": "Gd3AuO6", "space_group": "P-1", "property": "band gap and magnetic moments under pressure", "method": {"name": "r²SCAN, from cells of slightly less and more volume with the shape and atoms relaxed, at 0 K", "program": "dft", "known_error": "In our tests of r²SCAN on nine mostly stiff crystals without moments, the gap's dE/d ln V was on average 1.0 eV from the measured one and its dE/dP 7 meV per GPa, though a soft crystal's error per GPa can be many times that, and those tests say nothing of a magnet's slopes."}, "notes": ["The slopes leave out spin–orbit coupling, which can change them.", "The remaining notes are on the crystal's structure and ground state.", "The gap in r²SCAN is typically 20 to 30% too narrow, by our tests.", "r²SCAN can choose the wrong magnetic order, or give one to a crystal that really has none."], "values": {"gap_slope_with_pressure_meV_per_GPa": 17.9, "gap_slope_with_log_volume_eV": -2.52, "least_direct_gap_slope_with_log_volume_eV": -1.96, "log_moment_slope_with_log_volume": 0.02, "hydrostatic_bulk_modulus_GPa": 141}, "structure": {"cell": {"a": 3.665, "b": 5.588, "c": 7.062, "alpha": 90.45, "beta": 102.84, "gamma": 91.15}, "sites": [["Gd", "1a", 0, 0, 0], ["Gd", "2i", 0.3898, 0.4708, 0.7346], ["Au", "1b", 0, 0, 0.5], ["O", "2i", 0.1277, 0.7955, 0.2918], ["O", "2i", 0.1587, 0.3059, 0.3876], ["O", "2i", 0.4811, 0.7438, 0.9759]], "relaxed_in": "r²SCAN", "starting_structure": "a measured one from the Crystallography Open Database"}, "ground_state": {"method": "r²SCAN", "program": "dft", "energy_above_hull_meV_per_atom": 0, "band_gap_eV": 2.23, "band_gap_with_spin_orbit_eV": 2.22, "magnetic_order": "antiferromagnetic"}, "notes_on_the_results": {"notes": ["With 2% less and more volume (steps of 0.02 in ln V), and the shape and atoms relaxed, in the same magnetic order, the pressure changes by +2.91 and −2.71 GPa, which is a bulk modulus of 141 GPa. Each 1% of volume changes a by 0.26%, b by 0.22% and c by 0.46%, and the angles too.", "The r²SCAN gap changes by +47 meV when squeezed and by −54 meV when stretched, so dE/d ln V is −2.52 eV and dE/dP is 17.9 meV per GPa.", "The least direct gap changes by +35 meV when squeezed and by −43 meV when stretched, so its dE/d ln V is −1.96 eV and its dE/dP is 13.9 meV per GPa.", "The integral of the spin density's size, which is 2.11 μB per atom, changes by −0.04% when squeezed and by +0.04% when stretched, so d ln m/d ln V is 0.02."]}, "run_times": {"this_property": ["r²SCAN relaxation in a fixed cell, 11 runs (20 atoms, 150 k-points, spin-polarised): from 41 s (2 steps) to 3.0 min (5 steps) on 16 vCPUs, summing to 14 min.", "r²SCAN single point with band energies, 3 runs (20 atoms, 150 k-points, spin-polarised): from 30 s (bands at 37 k-points) to 33 s (bands at 69 k-points) on 16 vCPUs (AMD EPYC), summing to 93 s.", "Together these used 4.1 vCPU-hours."]}}